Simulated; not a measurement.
{"formula": "Pd6Sn2Ge", "space_group": "P-62m", "property": "band gap", "method": {"name": "HSE06, without phonons or spin–orbit coupling", "program": "dft", "known_error": "In our tests HSE06 closed several narrow gaps, of up to 0.3 eV, and an optical one of 0.75 eV. A zero can also be false where the real crystal has a lower symmetry."}, "structure": {"cell": {"a": 7.009, "c": 3.472}, "sites": [["Pd", "3f", 0.2553, 0, 0], ["Pd", "3g", 0.6155, 0, 0.5], ["Sn", "2c", "1/3", "2/3", 0], ["Ge", "1b", 0, 0, 0.5]], "relaxed_in": "r²SCAN", "starting_structure": "a calculated one from the Open Quantum Materials Database"}, "values": {"band_gap_eV": 0.0, "band_gap_with_spin_orbit_eV": null}, "ground_state": {"method": "r²SCAN", "program": "dft", "energy_above_hull_meV_per_atom": 0, "band_gap_eV": 0.0, "band_gap_with_spin_orbit_eV": 0.0, "magnetic_order": "none"}, "notes_on_the_results": {"notes": ["HSE06 with spin–orbit coupling wasn't run, since so plain a metal would have no gap with it either."]}, "run_times": {"this_property": ["HSE06 single point with band energies (9 atoms, 128 k-points, bands at 5 k-points): 57 s on 16 vCPUs (AMD EPYC)."]}}